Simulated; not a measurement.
{"formula": "KGeVSe3", "space_group": "P2_1/m", "property": "magnetic ordering temperature, exchange couplings and magnons", "method": {"name": "r²SCAN+rVV10 fit to collinear orders' energies, with a classical Monte Carlo", "program": "The DFT code and UppASD 6.0.2", "known_error": "On insulators in our tests, it came within a quarter of the measured ordering temperature for 8 of 17, and was mostly too high."}, "notes": ["These values belong to the calculated collinear order, which may well not be the real one, and another order would have others.", "The couplings are from the energies of collinear orders, with the relaxed crystal held. 12 runs were made, in cells of up to 24 atoms. The k-meshes have 30 to 60 points.", "The Curie–Weiss temperature is much rougher than an ordering temperature, and can have the wrong sign where couplings compete.", "A coupling's neighbours are the number of such pairs that an atom of its first site has, on average.", "The model lacks the coupling between spins two steps apart along a row of neighbours that repeats every 3.79 Å. Where other fits of ours had such a coupling, it made 23 of 149 otherwise stable orders unstable, so a spiral isn't ruled out for the crystal.", "With the same couplings, quantum spins S would have mean-field and Curie–Weiss temperatures (S + 1)/S times as large as these classical ones.", "The remaining notes are on the crystal's structure and ground state.", "r²SCAN+rVV10 can choose the wrong magnetic order, or give one to a crystal that really has none."], "caution": "Some of these results are doubtful; see the notes after them.", "values": {"curie_temperature_K": null, "mean_field_temperature_K": 855, "curie_weiss_temperature_K": 855, "model_keeps_the_order": true, "magnon_bandwidth_meV": 389, "mean_spins_with_what_they_induce_μB": {"V": 2.0}, "chief_couplings": [{"pair": "V–V", "distance_Å": 3.25, "neighbours": 2, "J_meV": 96.2}, {"pair": "V–V", "distance_Å": 3.79, "neighbours": 2, "J_meV": 13.3}, {"pair": "V–V", "distance_Å": 8.19, "neighbours": 2, "J_meV": 1.0}]}, "structure": {"cell": {"a": 8.244, "b": 3.79, "c": 10.41, "beta": 112.98}, "sites": [["K", "2e", 0.2089, 0.25, 0.2675], ["Ge", "2e", 0.1323, 0.25, 0.557], ["V", "2e", 0.6081, 0.25, 0.1331], ["Se", "2e", 0.1493, 0.25, 0.7939], ["Se", "2e", 0.6144, 0.25, 0.9008], ["Se", "2e", 0.6451, 0.25, 0.4042]], "relaxed_in": "r²SCAN+rVV10", "starting_structure": "a calculated one from the Open Quantum Materials Database"}, "ground_state": {"method": "r²SCAN+rVV10", "program": "dft", "energy_above_hull_meV_per_atom": 31, "magnetic_order": "ferromagnetic", "kind_of_order_is_decided_in_this_method": false}, "notes_on_the_results": {"notes": ["They are fitted to E = −Σ J e·e over pairs of unit vectors, so a positive J favours parallel spins. There are 4 couplings, out to 8.2 Å, which take in those of longer bonds. Of the couplings, 1 is too small to tell from none, and taken as none. The fit has no separate term for one bond within that reach, at 6.27 Å, so its coupling is either missing or taken in by others. The fit misses the energies by 1.4 meV per spin, where those energies span 200 meV per spin.", "All of one atom's couplings add up to: V +221 meV.", "In the model this order is stable against every small turn, so no spiral, canting or other order lies lower.", "In a classical Monte Carlo (UppASD) it orders at 105 K, against 855 K in mean field. Its couplings of over a twentieth of the strongest join the spins only into chains. The Monte Carlo's figure then rests on what little holds the order together, and on the shape of the sample that was simulated, so it isn't given as a value. Whether and where the real crystal orders would also depend on quantum fluctuations and on the anisotropy, which is left out.", "The magnons are from linear spin-wave theory without anisotropy, and some spins twist almost freely, at least in one direction, so no stiffness is given for the long waves.", "The remaining notes are on the crystal's structure and ground state.", "The magnetic order is undecided, since the lowest states are too close to rank with confidence.", "Calculated moments can open a gap as narrow as this crystal's in one that is really a metal, as r²SCAN's do in TaSe₂, though a real gap may also be wider."]}, "run_times": {"this_property": ["r²SCAN+rVV10 single point, 12 runs (spin-polarised): from 9 s (12 atoms, 60 k-points) to 32 s (24 atoms, 30 k-points) on 16 vCPUs (Intel Xeon), summing to 4.2 min.", "UppASD, classical Heisenberg Monte Carlo temperature scan with the model's ground state and spin waves (2 spins and 6 couplings per cell, supercells of some thousands of spins): 22 s on 16 vCPUs (AMD EPYC).", "Together these used 74 vCPU-minutes."]}}